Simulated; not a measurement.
{"formula": "Hf5Zr3", "space_group": "Pmm2", "property": "relaxed structure and formation energy", "method": {"name": "r²SCAN", "program": "dft", "known_error": "On alloys and other crystals with few anions or none in our tests, it missed measured formation enthalpies by 0.05 eV per atom and volumes by 1.5% on average. Its competing phases and elements may have used any of our builds. Put on one zero, their energies agreed within 0.13 meV per atom in nine of ten, but about one magnetic run in fifty ended in another state."}, "notes": ["A learned potential took the relaxation's first steps, and DFT finished it. No distortion of lower symmetry was looked for, except any that an order of spins or orbitals brings, so the crystal may be unstable against one.", "The values with spin–orbit coupling rest on a further run, with no atom moved. All the others leave it out.", "The hull is built from a list of measured and predicted phases of these elements, in the same method. Most of those were relaxed by a learned potential and then loosely by DFT, which in a few left the potential's cell as it was.", "In our tests the cohesive energies of 22 transition metals missed by 0.4 eV per atom on average, and a compound carries its elements' errors in proportion.", "The states at the Fermi level are averaged over about 0.1 eV.", "A label such as Hf1 counts that element's sites, in the structure's order.", "The formation energy is relative to hcp Hf and ω-Zr (lower in r²SCAN than its usual form).", "Our list of phases has no other structure of this formula, so none was compared."], "values": {"formation_energy_eV_per_atom": 0.006, "energy_above_hull_meV_per_atom": 23, "cohesive_energy_eV_per_atom": 6.1, "band_gap_eV": 0.0, "states_at_fermi_level_per_eV_per_atom": 0.68, "unenhanced_sommerfeld_coefficient_mJ_per_K2_per_mol_of_atoms": 1.61, "density_g_per_cm3": 10.63, "volume_Å3_per_atom": 22.77, "magnetic_order": "none", "formation_energy_with_spin_orbit_eV_per_atom": 0.005, "band_gap_with_spin_orbit_eV": 0.0, "states_at_fermi_level_with_spin_orbit_per_eV_per_atom": 0.7, "dimensions_of_bonding": 3, "is_polar": true, "nearest_neighbours_Å": {"Hf–Hf": 3.13, "Hf–Zr": 3.15, "Zr–Zr": 3.16}, "neighbours": {"Hf1": "6 Hf (2 at 3.14, 2 at 3.19 and 2 at 3.22 Å) and 6 Zr (4 at 3.15 and 2 at 3.25 Å) [anticuboctahedron]", "Hf2": "8 Hf (4 at 3.14, 2 at 3.19 and 2 at 3.22 Å) and 4 Zr (2 at 3.15 and 2 at 3.26 Å) [anticuboctahedron]", "Hf3 and Hf5": "10 Hf at 3.13 to 3.22 Å and 2 Zr at 3.21 to 3.22 Å [anticuboctahedron]", "Hf4": "12 Hf at 3.13 to 3.22 Å [anticuboctahedron]", "Zr1": "4 Hf (2 at 3.15 and 2 at 3.21 Å) and 8 Zr (4 at 3.16, 2 at 3.22 and 2 at 3.28 Å) [anticuboctahedron]", "Zr2": "8 Zr (6 at 3.16 and 2 at 3.22 Å) and 4 Hf (2 at 3.25 and 2 at 3.26 Å) [anticuboctahedron]", "Zr3": "6 Hf (4 at 3.15 and 2 at 3.22 Å) and 6 Zr (2 at 3.16, 2 at 3.22 and 2 at 3.28 Å) [anticuboctahedron]"}, "lowest_mixture_of_other_formulas": [{"formula": "HfZr2", "space_group": "P6/mmm", "share_of_atoms": 0.562, "formation_energy_eV_per_atom": -0.03, "structure_is_from": "OQMD"}, {"formula": "Hf", "share_of_atoms": 0.438}], "energy_above_that_mixture_meV_per_atom": 23}, "structure": {"cell": {"a": 3.215, "b": 5.073, "c": 11.165}, "sites": [["Hf", "1a", 0, 0, 0], ["Hf", "1a", 0, 0, 0.4934], ["Hf", "1b", 0, 0.5, 0.1656], ["Hf", "1c", 0.5, 0, 0.2463], ["Hf", "1d", 0.5, 0.5, 0.4111], ["Zr", "1b", 0, 0.5, 0.6602], ["Zr", "1c", 0.5, 0, 0.7473], ["Zr", "1d", 0.5, 0.5, 0.9161]], "relaxed_in": "r²SCAN", "before_relaxation": {"source": "a calculated one from the Alexandria database", "space_group": "Pmm2", "cell": {"a": 3.213, "b": 5.087, "c": 11.147}, "sites": [["Hf", "1a", 0, 0, 0], ["Hf", "1a", 0, 0, 0.4937], ["Hf", "1b", 0, 0.5, 0.166], ["Hf", "1c", 0.5, 0, 0.2466], ["Hf", "1d", 0.5, 0.5, 0.4115], ["Zr", "1b", 0, 0.5, 0.6607], ["Zr", "1c", 0.5, 0, 0.7475], ["Zr", "1d", 0.5, 0.5, 0.9163]]}}, "notes_on_the_results": {"notes": ["The relaxed crystal is itself among the listed phases, one from Alexandria.", "No lower state came from starting with parallel or opposed spins."]}, "run_times": {"relaxation_and_ground_state": ["The learned potential PET-MAD, first guess at the structure, which DFT may not use (8 atoms): 9 s on 4 vCPUs (AMD EPYC).", "r²SCAN single point, 11 runs (8 atoms): from 18 s (216 k-points, light settings) to 43 s (216 k-points, spin-polarised, light settings) on 4 vCPUs (AMD EPYC), summing to 5.7 min.", "r²SCAN single point, 2 runs (16 atoms, spin-polarised, light settings): 33 s (108 k-points) and 40 s (96 k-points) on 16 vCPUs (AMD EPYC).", "r²SCAN relaxation, 2 runs (8 atoms, 5 steps): 18 s (216 k-points) and 23 s (462 k-points) on 16 vCPUs (AMD EPYC).", "r²SCAN single point with band energies (8 atoms, 240 k-points, bands at 228 k-points): 19 s on 16 vCPUs (AMD EPYC).", "r²SCAN single point with density of states (8 atoms, 120 k-points, 960-point k-mesh for the density of states): 14 s on 16 vCPUs (AMD EPYC).", "r²SCAN+SOC single point with density of states (8 atoms, 120 k-points, 960-point k-mesh for the density of states): 49 s on 16 vCPUs (AMD EPYC).", "Together these used 76 vCPU-minutes."]}}